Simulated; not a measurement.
{"formula": "Pd4Ge", "space_group": "P-1", "property": "plasma frequency and Fermi velocity", "method": {"name": "r²SCAN", "program": "The DFT code and BoltzTraP2 26.3.1", "known_error": "In our tests on 28 metals, its plasma frequencies missed the measured ones by 13% in the median and were mostly too high, most of all in the magnets Fe and FeSn, at 1.7 and 2.6 times the measured."}, "notes": ["BoltzTraP2 interpolated the bands from 1948 irreducible k-points. The sums over the Fermi surface are at 300 K, without spin–orbit coupling. The plasma frequency is Drude's, unscreened. All electrons are taken to have one mean free path λ, which isn't calculated. Correlations that make electrons heavier are left out."], "structure": {"cell": {"a": 5.266, "b": 5.292, "c": 6.557, "alpha": 66.78, "beta": 78.36, "gamma": 62.85}, "sites": [["Pd", "2i", 0.0045, 0.1822, 0.0999], ["Pd", "2i", 0.1677, 0.4194, 0.3252], ["Pd", "2i", 0.2926, 0.787, 0.4976], ["Pd", "2i", 0.4762, 0.3026, 0.9208], ["Ge", "2i", 0.2926, 0.101, 0.7213]], "relaxed_in": "r²SCAN", "starting_structure": "a calculated one from the Alexandria database"}, "values": {"plasma_frequency_eV": 4.97, "rms_fermi_velocity_1e5_m_per_s": 5.47, "resistivity_times_mean_free_path_1e-16_ohm_m2": 11.6, "lowest_plasma_frequency_eV": 4.7, "highest_plasma_frequency_eV": 5.12, "resistivity_times_mean_free_path_along_best_axis_1e-16_ohm_m2": 11.1, "resistivity_times_mean_free_path_along_worst_axis_1e-16_ohm_m2": 12.3}, "ground_state": {"method": "r²SCAN", "program": "dft", "energy_above_hull_meV_per_atom": 26, "magnetic_order": "none"}, "notes_on_the_results": {"notes": ["The plasma frequency is 5.12 eV at 23° from the normal to the ab plane, 5.06 at 24° from a and 4.70 at 42° from the normal to the bc plane, with a root mean square of 4.97.", "The resistivity times λ is 11.1 × 10⁻¹⁶ Ω m² at 7° from the normal to the ab plane, 11.3 at 25° from a and 12.3 at 30° from the normal to the ac plane, with a harmonic mean of 11.6."]}, "run_times": {"this_property": ["r²SCAN single point with band energies, 6 runs (10 atoms, 320 k-points): from 35 s (bands at 320 k-points) to 67 s (bands at 974 k-points) on 16 vCPUs, summing to 5.0 min.", "BoltzTraP2, band interpolation and Boltzmann transport, 3 runs (10 atoms, 6 bands): from 6 s (244 irreducible k-points) to 19 s (1,948 irreducible k-points) on 4 vCPUs (AMD EPYC), summing to 32 s.", "Together these used 83 vCPU-minutes."]}}